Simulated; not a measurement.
{"formula": "CaFe3(CO3)4", "space_group": "R3", "property": "relaxed structure and formation energy", "method": {"name": "r²SCAN+U (U = 2.5 eV on Fe)", "program": "dft", "known_error": "On oxides and halides with a U in our tests, it missed measured formation enthalpies by 0.03 eV per atom and volumes by 1% on average. Its competing phases and elements may have used one too. Put on one zero, their energies agreed within 0.13 meV per atom in nine of ten, but about one magnetic run in fifty ended in another state."}, "notes": ["A learned potential took the relaxation's first steps, and DFT finished it. No distortion of lower symmetry was looked for, except any that an order of spins or orbitals brings, so the crystal may be unstable against one.", "The hull is built from a list of measured and predicted phases of these elements, in the same method. Most of those were relaxed by a learned potential and then loosely by DFT, which in a few left the potential's cell as it was.", "The energies of the metals with a U, and of O₂, F₂ and Cl₂, each have a shift that is fitted to measured formation enthalpies.", "A label such as C1 counts that element's sites, in the structure's order.", "Our list of phases has no other structure of this formula, so none was compared.", "Its gap is called direct or indirect in the zone of the magnetic cell, which is twice as large as the crystal's primitive cell and folds its bands.", "In our tests on oxides, the gap in r²SCAN with a U missed measured ones by 0.5 eV on average, and was about as often too wide as too narrow.", "r²SCAN+U can choose the wrong magnetic order, or give one to a crystal that really has none.", "With a U, an order of the d orbitals can distort a crystal far more than it really does."], "caution": "Some of these results are doubtful; see the notes after them.", "values": {"formation_energy_eV_per_atom": -1.82, "energy_above_hull_meV_per_atom": 18, "band_gap_eV": 3.15, "gap_is_direct": false, "least_direct_gap_eV": 3.16, "density_g_per_cm3": 3.5, "volume_Å3_per_atom": 10.61, "magnetic_order": "antiferromagnetic", "kind_of_order_is_decided_in_this_method": true, "net_moment_μB_per_formula_unit": 0.0, "dimensions_of_bonding": 3, "is_polar": true, "nearest_neighbours_Å": {"C–O": 1.28, "Fe–O": 2.06, "Ca–O": 2.4}, "neighbours": {"Ca": "9 O (3 at 2.40, 3 at 2.41 and 3 at 2.97 Å) [3 more O at 3.45 Å]", "Fe": "6 O at 2.06 to 2.24 Å [FeO₆ octahedron, angles 75 to 103°]", "C1 and C2": "3 O at 1.28 to 1.29 Å", "O1": "1 C at 1.29 Å, 2 Fe at 2.10 and 2.24 Å and 1 Ca at 2.97 Å", "O2 and O4": "1 C at 1.28 Å, 1 Fe at 2.06 to 2.14 Å and 1 Ca at 2.40 to 2.41 Å", "O3": "1 C at 1.28 Å and 2 Fe at 2.12 and 2.17 Å"}, "shortest_distances_of_other_pairs_Å": {"Ca–C": 3.04, "Fe–Fe": 3.41, "Ca–Fe": 3.81}, "lowest_mixture_of_other_formulas": [{"formula": "FeCO3", "space_group": "C2/c", "share_of_atoms": 0.75, "formation_energy_eV_per_atom": -1.61, "structure_is_from": "the Materials Project"}, {"formula": "CaCO3", "space_group": "R-3c", "share_of_atoms": 0.25, "formation_energy_eV_per_atom": -2.522, "structure_is_from": "the Materials Project"}], "energy_above_that_mixture_meV_per_atom": 18}, "structure": {"cell": {"a": 9.598, "c": 7.982}, "sites": [["Ca", "3a", 0, 0, 0], ["Fe", "9b", 0.0066, 0.5422, 0.0175], ["C", "3a", 0, 0, 0.519], ["C", "9b", 0.1264, 0.3337, 0.8533], ["O", "9b", 0.0151, 0.6, 0.5403], ["O", "9b", 0.1288, 0.4531, 0.4991], ["O", "9b", 0.1346, 0.1331, 0.5192], ["O", "9b", 0.1405, 0.4733, 0.8568]], "relaxed_in": "r²SCAN+U (U = 2.5 eV on Fe)", "before_relaxation": {"source": "a calculated one from the Alexandria database", "space_group": "R32", "cell": {"a": 9.717, "c": 8.094}, "sites": [["Ca", "3a", 0, 0, 0], ["Fe", "9d", 0.5372, 0, 0], ["C", "3b", 0, 0, 0.5], ["C", "9e", 0.4603, 0, 0.5], ["O", "9e", 0.5941, 0, 0.5], ["O", "9e", 0.8664, 0, 0.5], ["O", "18f", 0.0043, 0.2032, 0.1783]]}}, "notes_on_the_results": {"notes": ["The crystal's relaxation began in space group R32 with 20 atoms in the primitive cell, and didn't keep that symmetry.", "Through its 9 O, Ca shares edges with 3 Fe and 3 C, and corners with 6 Fe and 3 C. Through its 6 O, Fe shares edges with 1 Ca and 2 Fe, and corners with 2 Ca and 6 C. Through its 3 O, C1 shares corners with 6 Fe. Through its 3 O, C2 shares an edge with 1 Ca, and corners with 1 Ca and 4 Fe.", "The formation energy is relative to fcc Ca, Fe's fitted energy, graphite and O₂'s fitted energy.", "Occupations of the d shells' natural orbitals, out of 1 for each spin, with U = 2.5 eV on Fe: Fe, majority 1.00 × 3, 0.99 × 2 and minority 0.99, 0.11, 0.08, 0.03, 0.02.", "The electrons with a U may settle in several states, and this is the lowest that a search found in this cell. The orbitals with a U have less symmetry than the starting structure, and the atoms were free to follow."]}, "run_times": {"relaxation_and_ground_state": ["The learned potential PET-OMat, first guess at the structure, which DFT may not use (20 atoms): 13 s on 4 vCPUs (AMD EPYC).", "r²SCAN+U single point, 10 runs: from 12 s (20 atoms, 28 k-points, light settings) to 47 s (20 atoms, 54 k-points, spin-polarised) on 4 vCPUs (AMD EPYC), summing to 5.6 min.", "r²SCAN+U single point, 11 runs (spin-polarised): from 9 s (40 atoms, 12 k-points, light settings) to 3.5 min (40 atoms, 88 k-points) on 16 vCPUs, summing to 8.1 min.", "r²SCAN+U search for the lowest filling of the orbitals, 2 runs (20 atoms, 3×3×3 k-mesh, spin-polarised, light settings): 7.6 to 7.9 min each on 4 vCPUs (AMD EPYC).", "r²SCAN+U search for the lowest filling of the orbitals (40 atoms, 8 k-points, spin-polarised, light settings): 31 s on 16 vCPUs (AMD EPYC).", "r²SCAN+U relaxation, 2 runs (20 atoms, 54 k-points, spin-polarised): 12 s (2 steps) and 26 s (7 steps) on 16 vCPUs (AMD EPYC).", "r²SCAN+U single point with band energies, 3 runs (40 atoms, 88 k-points, spin-polarised): from 75 s (bands at 15 k-points) to 5.0 min (bands at 114 k-points) on 16 vCPUs (AMD EPYC), summing to 8.1 min.", "Together these used 6.0 vCPU-hours."]}}